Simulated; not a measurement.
{"formula": "Sc5Ir4Au", "space_group": "P4/mmm", "property": "plasma frequency and Fermi velocity", "method": {"name": "r²SCAN", "program": "The DFT code and BoltzTraP2 26.3.1", "known_error": "In our tests on 28 metals, its plasma frequencies missed the measured ones by 13% in the median and were mostly too high, most of all in the magnets Fe and FeSn, at 1.7 and 2.6 times the measured."}, "notes": ["BoltzTraP2 interpolated the bands from 816 irreducible k-points. The sums over the Fermi surface are at 300 K, without spin–orbit coupling. The plasma frequency is Drude's, unscreened. All electrons are taken to have one mean free path λ, which isn't calculated. Correlations that make electrons heavier are left out."], "values": {"plasma_frequency_eV": 4.36, "rms_fermi_velocity_1e5_m_per_s": 6.86, "resistivity_times_mean_free_path_1e-16_ohm_m2": 18.9, "lowest_plasma_frequency_eV": 4.17, "highest_plasma_frequency_eV": 4.73, "resistivity_times_mean_free_path_along_best_axis_1e-16_ohm_m2": 15.3, "resistivity_times_mean_free_path_along_worst_axis_1e-16_ohm_m2": 21.4}, "structure": {"cell": {"a": 3.177, "c": 16.975}, "sites": [["Sc", "1a", 0, 0, 0], ["Sc", "2g", 0, 0, 0.1931], ["Sc", "2g", 0, 0, 0.3878], ["Ir", "2h", 0.5, 0.5, 0.0968], ["Ir", "2h", 0.5, 0.5, 0.2921], ["Au", "1d", 0.5, 0.5, 0.5]], "relaxed_in": "r²SCAN", "starting_structure": "a calculated one from the Alexandria database"}, "ground_state": {"method": "r²SCAN", "program": "dft", "energy_above_hull_meV_per_atom": 0, "magnetic_order": "none"}, "notes_on_the_results": {"notes": ["The plasma frequency is 4.17 eV in the ab plane and 4.73 along c, with a root mean square of 4.36. On their own k-mesh, these sums have 0.27 states per eV and atom at the Fermi level.", "The resistivity times λ is 21.4 × 10⁻¹⁶ Ω m² in the ab plane and 15.3 along c, with a harmonic mean of 18.9."]}, "run_times": {"this_property": ["r²SCAN single point with band energies (10 atoms, 288 k-points, bands at 63 k-points): 21 s on 4 vCPUs (AMD EPYC).", "r²SCAN single point with band energies, 6 runs (10 atoms, 288 k-points): from 9 s (bands at 144 k-points) to 30 s (bands at 816 k-points) on 16 vCPUs (AMD EPYC), summing to 1.7 min.", "BoltzTraP2, band interpolation and Boltzmann transport, 4 runs (10 atoms, 10 bands): from 9 s (63 irreducible k-points) to 14 s (816 irreducible k-points) on 4 vCPUs (AMD EPYC), summing to 44 s.", "Together these used 31 vCPU-minutes."]}}